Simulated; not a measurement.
{"formula": "AsOCl", "space_group": "P2_1/c", "property": "band gap", "method": {"name": "HSE06, without phonons or spin–orbit coupling, but for the values that name the coupling", "program": "dft", "known_error": "In our tests on 150 semiconductors to which it gave 1 to 4 eV, HSE06 missed the measured gap by 0.3 eV on average, and was up to about 1 eV too narrow in ionic ones."}, "notes": ["Coordinates of k are in the reciprocal axes of the conventional cell."], "caution": "The crystal's structure or ground state is in some doubt; see the notes after the results.", "structure": {"cell": {"a": 6.075, "b": 4.478, "c": 10.89, "beta": 118.72}, "sites": [["As", "4e", 0.2102, 0.2019, 0.3085], ["O", "4e", 0.1121, 0.6774, 0.7783], ["Cl", "4e", 0.2739, 0.2391, 0.5293]], "relaxed_in": "r²SCAN+rVV10", "starting_structure": "a calculated one, made by putting other elements into a structure from the Materials Project or the Crystallography Open Database and relaxing it with the learned potential PET-OMat"}, "values": {"band_gap_eV": 3.49, "gap_type": "indirect", "valence_top_at": "zone-boundary point k = (0.5, 0, 0)", "conduction_bottom_at": "Γ", "least_direct_gap_eV": 3.65, "least_direct_gap_at": "Γ", "band_gap_with_spin_orbit_eV": 3.49}, "ground_state": {"method": "r²SCAN+rVV10", "program": "dft", "energy_above_hull_meV_per_atom": 5, "band_gap_eV": 2.77, "magnetic_order": "none"}, "notes_on_the_results": {"notes": ["Spin–orbit coupling doesn't change the gap in r²SCAN on this structure, and so is taken not to change HSE06's.", "The remaining notes are on the crystal's structure and ground state.", "The crystal's relaxation moved far from the starting structure.", "The crystal lies 5 meV per atom above another structure of this formula, one from Alexandria in space group C2."]}, "run_times": {"this_property": ["HSE06 single point with band energies (12 atoms, 36 k-points, bands at 2 k-points): 23 s on 16 vCPUs (Intel Xeon).", "r²SCAN single point, 2 runs (12 atoms): 9 s (36 k-points) and 25 s (150 k-points) on 4 vCPUs (Intel Xeon).", "r²SCAN single point with band energies (12 atoms, 36 k-points, bands at 103 k-points): 5 s on 16 vCPUs (AMD EPYC).", "r²SCAN single point with band energies (12 atoms, 36 k-points, bands at 21 k-points): 16 s on 4 vCPUs (Intel Xeon).", "r²SCAN+SOC single point with band energies (12 atoms, 36 k-points, with a search for the band edges over many further k-points): 16 s on 16 vCPUs (Intel Xeon).", "Together these used 15 vCPU-minutes.", "Of these, the runs added for a study of the band edges with spin–orbit coupling (methods run: r²SCAN, r²SCAN+SOC) used 8.9 vCPU-minutes.", "A calculation may also rest on runs that weren't added for it."]}}